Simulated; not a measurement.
{"formula": "Mn3FeO8", "space_group": "R-3m", "property": "Bader charges", "method": {"name": "r²SCAN+U+rVV10 (U = 1.7 eV on Mn and 2.5 eV on Fe), with Bader's analysis of the density", "program": "our DFT code", "known_error": "In our tests on over 100 crystals, our DFT code's and VASP's mean charges of an element differed by 0.01 e in the median, and by about 0.3 e at most, in perchlorates, where our DFT code's match a calculation with all the electrons."}, "notes": ["A Bader charge is not an oxidation state: in a salt it's usually smaller, and in an alloy it also counts how the atoms share the space.", "Our own script averages the atoms' charges, and gives any maximum of the density on a bond between two like atoms of a non-metal or metalloid to those atoms.", "The remaining notes are on the crystal's structure and ground state.", "In our tests on oxides, the gap in r²SCAN with a U missed measured ones by 0.5 eV on average, and was about as often too wide as too narrow.", "r²SCAN+U+rVV10 can choose the wrong magnetic order, or give one to a crystal that really has none."], "caution": "The crystal's structure or ground state is in some doubt; see the notes after the results.", "structure": {"cell": {"a": 5.709, "c": 13.243}, "sites": [["Mn", "9d", 0.5, 0, 0.5], ["Fe", "3b", 0, 0, 0.5], ["O", "6c", 0, 0, 0.238], ["O", "18h", 0.1675, 0.8325, 0.0951]], "relaxed_in": "r²SCAN+U+rVV10 (U = 1.7 eV on Mn and 2.5 eV on Fe)", "starting_structure": "a calculated one from the Alexandria database"}, "values": {"mean_charges_e": {"Mn": 2.0, "Fe": 1.83, "O": -0.98}, "mean_basin_volumes_Å3": {"Mn": 6.7, "Fe": 6.8, "O": 12.2}}, "ground_state": {"method": "r²SCAN+U+rVV10", "program": "our DFT code", "energy_above_hull_meV_per_atom": 147, "magnetic_order": "ferromagnetic", "kind_of_order_is_decided_in_this_method": false}, "notes_on_the_results": {"notes": ["The remaining notes are on the crystal's structure and ground state.", "Another structure of this formula, one from the Materials Project in space group P6_3mc, lies 32 meV per atom below the crystal.", "The magnetic order is undecided, since the lowest states are too close to rank with confidence.", "The gap depends on the order: in r²SCAN+U+rVV10 and on the same k-points, another state, with opposed spins and no net moment, has a gap that is 0.23 eV wider."]}, "run_times": {"this_property": ["Our DFT code, r²SCAN+U+rVV10 single point with Bader charges (12 atoms, 384 k-points, spin-polarised): 37 s on 16 vCPUs (AMD EPYC)."]}}